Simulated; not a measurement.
{"formula": "Ti3N", "space_group": "P6_322", "property": "surface energy and work function", "of": {"face": "(0 0 0 1)", "termination": "half a plane of N, with 3 Ti at 1.21 Å beneath it as cut"}, "method": {"name": "r²SCAN on a slab", "program": "dft", "known_error": "In our r²SCAN tests, work functions were 0.2 eV too low on average and up to 0.7 (37 faces of 16 crystals), and five elements' mean surface energies within 21% of measurement; compounds' are untested."}, "notes": ["The surface stress is rough: in our test on one face of a metal, it went from 0.8 to 1.9 N/m with the mesh and the thickness.", "The cut leaves half of one plane on each side, and a face that ends in a whole plane can have very different values.", "The cut breaks 39.4 Ti–Ti (2.88 to 3.00 Å) and 13.1 Ti–N (2.07 Å) bonds per nm², for the two new faces together.", "The slab is bare and stoichiometric. A learned potential (PET-OMat) chose its cut and starting positions, from which r²SCAN relaxed it. A reconstruction may have been missed, and no other thickness was tried."], "structure": {"cell": {"a": 5.135, "c": 4.826}, "sites": [["Ti", "6g", 0.3466, 0, 0], ["N", "2c", "1/3", "2/3", 0.25]], "relaxed_in": "r²SCAN", "starting_structure": "a calculated one from the Alexandria database", "slab": {"atoms": 48, "thickness_A": 14.5, "surface_cell": {"a": 5.14, "b": 8.89, "gamma": 90.0}}}, "values": {"surface_energy_J_per_m2": 2.75, "work_function_eV": 4.62, "tensile_surface_stress_averaged_over_directions_N_per_m": 1.0, "outer_atoms_move_out_from_slab_middle_A": {"N": -0.29}}, "ground_state": {"method": "r²SCAN", "program": "dft", "energy_above_hull_meV_per_atom": 14, "magnetic_order": "none"}, "notes_on_the_results": {"notes": ["Another cut of this face gives 2.75 J/m², as the mean of its two sides."]}, "run_times": {"this_property": ["The learned potential PET-OMat, first guess at the structure, which DFT may not use (8 atoms): 13 s on 4 vCPUs (AMD EPYC).", "The learned potential PET-OMat, screening and relaxations of candidate slabs, 3 runs (at most 112 atoms): from 44 s (1 face) to 2.8 min (12 faces) on 16 vCPUs (AMD EPYC), summing to 4.4 min.", "r²SCAN relaxation in a fixed cell, 5 runs (cell with vacuum): from 24 s (24 atoms, 64 k-points, 5 steps) to 5.2 min (80 atoms, 18 k-points, 7 steps) on 16 vCPUs (AMD EPYC), summing to 10 min.", "r²SCAN single point, 7 runs: from 25 s (24 atoms, 121 k-points, cell with vacuum) to 4.5 min (80 atoms, 32 k-points, cell with vacuum) on 16 vCPUs (AMD EPYC), summing to 11 min.", "r²SCAN single point, 3 runs (8 atoms): from 24 s (1,694 k-points) to 88 s (1,980 k-points) on 4 vCPUs (AMD EPYC), summing to 3.2 min.", "Together these used 7.1 vCPU-hours.", "These runs were for 5 cuts of its faces together."]}}